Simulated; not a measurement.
{"formula": "Li2BaS2", "space_group": "I4/mmm", "property": "Bader charges", "method": {"name": "r²SCAN, with Bader's analysis of the density", "program": "our DFT code", "known_error": "In our tests on over 100 crystals, our DFT code's and VASP's mean charges of an element differed by 0.01 e in the median, and by about 0.3 e at most, in perchlorates, where our DFT code's match a calculation with all the electrons."}, "notes": ["A Bader charge is not an oxidation state: in a salt it's usually smaller, and in an alloy it also counts how the atoms share the space.", "Our own script averages the atoms' charges, and gives any maximum of the density on a bond between two like atoms of a non-metal or metalloid to those atoms.", "The remaining notes are on the crystal's structure and ground state.", "The gap in r²SCAN is typically 20 to 30% too narrow, by our tests."], "values": {"mean_charges_e": {"Li": 0.87, "Ba": 1.49, "S": -1.61}, "mean_basin_volumes_Å3": {"Li": 3.4, "Ba": 26.5, "S": 34.2}}, "structure": {"cell": {"a": 3.968, "c": 12.915}, "sites": [["Li", "4d", 0, 0.5, 0.25], ["Ba", "2a", 0, 0, 0], ["S", "4e", 0, 0, 0.3599]], "relaxed_in": "r²SCAN", "starting_structure": "a calculated one from the Alexandria database"}, "ground_state": {"method": "r²SCAN", "program": "our DFT code", "energy_above_hull_meV_per_atom": 26, "magnetic_order": "none"}, "run_times": {"this_property": ["Our DFT code, r²SCAN single point with Bader charges (5 atoms, 400 k-points): 6 s on 4 vCPUs (Intel Xeon)."]}}